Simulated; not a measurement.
{"formula": "BaSnF4", "space_group": "P4/nmm", "property": "point defect", "of": {"defect": "La on Ba's site"}, "method": {"name": "r²SCAN+rVV10 supercell at one k-point, searched from several starting structures in PBEsol, corrected for its size, and set against HSE06's band edges", "program": "VASP 6.6.1, with our DFT code for the band edges and the permittivity, and pydefect 0.10.1 for the correction", "known_error": "Twenty donors' levels were 0.15 eV from measured ones on average, but the seven deeper than 0.1 eV were 0.4 off and the worst 1.4; formation energies were 0.5 eV off for Schottky and Frenkel pairs, nearly all in halides, and a like calculation of neutral oxygen vacancies was 0.8 eV off."}, "notes": ["Charges from +1 to −1 were calculated, in a supercell of 60 atoms whose images lie 9.6 Å apart. There, at one mean-value k-point, away from Γ, VASP relaxed ten defect structures with PBEsol, and then, with r²SCAN+rVV10, the best at each charge that the defect held. A relaxation stops, often at its first step in the second functional, once it is predicted to gain under 4 meV more in the first or 8 meV in the second, and that gain is counted. One that runs out of steps may have up to 50 meV left. The size correction (after Kumagai and Oba) uses a static permittivity of 8 to 34 by axis.", "Only the nearest neighbours are listed, so longer bonds may be left out.", "The remaining notes are on the crystal's structure and ground state.", "The gap of a halide in r²SCAN+rVV10 is typically 25 to 35% too narrow, by our tests."], "caution": "Some of these results are doubtful; see the notes after them.", "values": {"stable_charges": null, "transition_levels": null}, "structure": {"origin_choice": 2, "cell": {"a": 4.307, "c": 10.822}, "sites": [["Ba", "2c", 0.25, 0.25, 0.1367], ["Sn", "2c", 0.25, 0.25, 0.6199], ["F", "2a", 0.75, 0.25, 0], ["F", "2c", 0.25, 0.25, 0.8116], ["F", "4f", 0.75, 0.25, 0.3186]], "relaxed_in": "r²SCAN+rVV10", "starting_structure": "a calculated one from the Materials Project"}, "ground_state": {"method": "r²SCAN+rVV10", "program": "our DFT code", "energy_above_hull_meV_per_atom": 0, "magnetic_order": "none"}, "notes_on_the_results": {"notes": ["The band edges are HSE06's, by our DFT code, 4.4 eV apart. Aligned by the mean electrostatic potential, HSE06's valence-band top lies 0.43 eV below r²SCAN+rVV10's, and its conduction-band bottom 0.19 eV above r²SCAN+rVV10's, whose gap is 3.78 eV with the supercell's settings. These values leave out spin–orbit coupling, which narrows the ground state's gap by 0.02 eV. Unless it is said below, a deep level stays put while those edges move, so its depth changes by that edge's shift.", "The defect's levels aren't settled, since at a charge of 0 and −1 the whole cell rearranged. Started from the same rearrangement, the perfect supercell gains nothing that matters in PBEsol, so the rearrangement is the defect's own, and reaches too far for this cell.", "The study goes on without counting those runs of the defect, so none of the numbers below is settled. That leaves no calculated state at a charge of −1, though one there may be stable. It may lie far lower, so any formation energy below may be far too high, and any charge beyond those that were calculated is a guess. As the Fermi level rises through the gap, the defect's charge goes from +1 to 0. (+1/0) lies 3.48 eV above the valence-band top and 0.92 eV below the conduction-band bottom: its electron traps itself on a single La (one with 12 F neighbours). That comes from the closed shell's own orbital, counted from the band edge, which avoids the self-interaction that spreads such a carrier. This level moves with that edge, so HSE06's shift is no part of its depth.", "At a charge of +1, it has 12 F at 2.36 to 3.29 Å, where Ba had 12 F at 2.61 to 3.10 Å. At a charge of 0 the defect has the trapped electron. 99% of its orbital is on one La. The La's 12 bonds to F, of 2.36 to 3.29 Å, change by between −0.17 and +0.28 Å.", "Formation energy, not settled: −0.05 eV with the Fermi level in mid-gap (−2.25 eV at the valence-band top and 1.23 eV at the conduction-band bottom), under the conditions of growth that favour the defect most, with chemical potentials, counted from the elements at 0 K, of −7.25 eV for La and −5.69 eV for Ba, in equilibrium with elemental Sn, solid LaF₃ from the Materials Project and solid SnF₂ from the Materials Project. Where the energy is below zero, the defect would form until it had moved the Fermi level.", "At a charge of 0 the defect can capture a hole from the valence-band top, which frees 3.48 eV. Its luminescence isn't settled, since its levels aren't, so these numbers are only for information. The atoms then move, by 4.0 amu^½ Å in mass-weighted distance, and give 1.61 eV to phonons, so the emission peaks at 1.87 eV. Of that relaxation, 0.55 eV is the correction for the cell's size, mostly for the ions' polarisation beyond it. The motion and its forces are only those within the cell. By the forces that set off that motion, the phonons' mean energy is 38 meV, and so the Huang–Rhys factor is 42. That makes the band 0.59 eV wide at half its height in the cold, and 0.74 eV at 300 K. The two states' parabolas cross 0.54 eV up, which is the classical barrier to capture without light. Any error in HSE06's gap passes into these energies.", "At a charge of 0 and −1 at least one starting structure didn't settle, or rearranged the whole cell, and is left out. Where La has a partly filled d or f shell, its levels are less sure, since r²SCAN misplaces such a shell.", "These further numbers aren't settled. States at a charge of 0 and −1 aren't counted, since the whole cell rearranged. If they are counted, then by r²SCAN+rVV10's own states, at +1, 0 and −1, without the trapped one, (+1/−1) lies 0.72 eV below the conduction-band bottom, and the uncounted state at a charge of 0 misses being stable by 0.40 eV."]}, "run_times": {"this_property": ["Our DFT code, r²SCAN single point, 2 runs (12 atoms): 11 s (64 k-points) and 20 s (196 k-points) on 4 vCPUs (AMD EPYC).", "Our DFT code, r²SCAN single point with band energies, 5 runs (12 atoms): from 8 s (64 k-points, bands at 4 k-points) to 13 s (64 k-points, bands at 42 k-points) on 4 vCPUs (AMD EPYC), summing to 50 s.", "Our DFT code, HSE06 single point with band energies (12 atoms, 36 k-points, bands at 3 k-points): 40 s on 16 vCPUs (AMD EPYC).", "Our DFT code, r²SCAN DFPT Γ-point phonons, permittivity and Born charges with their ground state (12 atoms, 64 k-points, further k-points of its own for the field's response): 21 s on 16 vCPUs (AMD EPYC).", "pydefect, finite-size charge corrections, 14 runs: 2 to 4 s each on 4 vCPUs (AMD EPYC), summing to 41 s.", "Its runs, timed or not, include those on the perfect crystal, and any on an element, but not those behind its hull of competing phases."]}}